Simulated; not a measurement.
{"formula": "CuGa4AlTe8", "space_group": "P-42m", "property": "large polarons", "method": {"name": "r²SCAN+rVV10, by Fröhlich's model and Feynman's solution of it, from the band masses, the Born charges and the vibrations at Γ, with the response to a field in r²SCAN", "program": "dft", "known_error": "In our tests on six simple semiconductors and halides, the electrons' coupling lay within 20% of the value that follows from measurements in five (listed by Devreese, arXiv:cond-mat/0004497) and was half of it in CuCl (whose measured phonon we took from memory), and holes, edges of d or f bands and compounds of Pb, Bi or Po weren't tested."}, "notes": ["Spin–orbit coupling is left out. Where an edge is made of the levels of Te, other than s levels, it can change that carrier's mass severalfold, and the other values change with the mass.", "Masses are in electron masses, at the polar phonons' energy from each band edge, and α is the Fröhlich coupling. The model leaves out short-range forces, which can trap a carrier whatever its α.", "The remaining notes are on the crystal's structure and ground state.", "The ground state's two gaps alone don't show whether spin–orbit coupling has inverted the bands.", "r²SCAN+rVV10 puts Cu's and Ag's filled d levels too high, so such a compound's gap is typically 0.6 to 1.1 eV too narrow, and can close.", "With spin–orbit coupling a gap in r²SCAN+rVV10 is usually too narrow, unless the bands are inverted, so it needn't be nearer the real one than the gap without."], "caution": "Some of these results are doubtful; see the notes after them.", "values": {"electron_frohlich_coupling": 0.265, "electron_polaron_binding_meV": 6.5, "electron_polaron_mass_m_e": 0.34, "hole_frohlich_coupling": null, "hole_polaron_binding_meV": null, "hole_polaron_mass_m_e": null, "mean_longitudinal_polar_phonon_meV": 25}, "structure": {"cell": {"a": 5.908, "c": 11.949}, "sites": [["Cu", "1a", 0, 0, 0], ["Ga", "4m", 0, 0.5, 0.2434], ["Al", "1b", 0.5, 0.5, 0.5], ["Te", "4n", 0.2321, 0.2321, 0.3837], ["Te", "4n", 0.261, 0.261, 0.887]], "relaxed_in": "r²SCAN+rVV10", "starting_structure": "a calculated one, made by putting other elements into a structure from the Materials Project or the Crystallography Open Database and relaxing it with the learned potential PET-OMat"}, "ground_state": {"method": "r²SCAN+rVV10", "program": "dft", "energy_above_hull_meV_per_atom": 8, "magnetic_order": "none"}, "notes_on_the_results": {"notes": ["ε∞ is 10.24 and ε₀ is 12.7, and 1/ε∞ − 1/ε₀, as a mean over directions, is 0.0191. The longitudinal polar modes that screen most lie between 20 and 40 meV.", "Electrons, at Γ: the conductivity mass is 0.33, and α uses ⟨√m⟩² = 0.33. Summed over the polar modes, α is 0.26, and with a mean phonon of 25 meV the length √(ħ/2mω) is 21.7 Å. The polaron is bound by 6.5 meV, and its mass is 0.34. Another valley at M, 0.10 eV further from the gap, is left out.", "Holes, at Γ: the conductivity mass is 0.37, and α uses ⟨√m⟩² = 0.57, over 2 bands. Summed over the polar modes, α is 0.35, and with a mean phonon of 25 meV the length √(ħ/2mω) is 16.4 Å. The polaron is bound by 8.6 meV, and its mass is 0.39. By direction and band, the masses run from about 0.11 to 13 or more, so one mass stands for them only roughly. None of these numbers for the holes counts as a value, since in r²SCAN+rVV10 another valley at A, or a flat stretch of the band, lies within 0.05 eV of their edge, and the model leaves that out.", "With so narrow a calculated gap, ε∞ and a light band's mass can be far off, and the polarons' values with them.", "Spin–orbit coupling may invert the bands, and these values, which leave it out, could then be far off."]}, "run_times": {"this_property": ["r²SCAN+rVV10 finite-difference Γ-point phonons with their ground state (14 atoms, 100 k-points): 2.5 min on 16 vCPUs (AMD EPYC).", "r²SCAN DFPT permittivity and Born charges with their ground state (14 atoms, 100 k-points, further k-points of its own for the field's response): 85 s on 16 vCPUs (AMD EPYC).", "r²SCAN+rVV10 single point with band energies (14 atoms, 64 k-points, bands at 49 k-points): 18 s on 16 vCPUs (AMD EPYC).", "r²SCAN+rVV10 single point with band energies, 4 runs (14 atoms, 64 k-points, bands at 10 k-points): 22 to 33 s each on 4 vCPUs, summing to 1.9 min.", "Together these used 75 vCPU-minutes."]}}